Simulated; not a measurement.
{"formula": "EuMnNH2", "space_group": "P4/mmm", "property": "electric field gradients and quadrupole couplings", "method": {"name": "r²SCAN", "program": "dft", "known_error": "In our tests on 74 crystals, none a known magnet or with a U, 83 quadrupole couplings lay typically 10% from the measured ones, but small ones can be far off, and in four salts with nearly degenerate d orbitals Fe's Mössbauer splittings were mostly 1.6 to 3 times too large."}, "notes": ["The gradients are for atoms at rest. Vzz is the tensor's principal value of largest size. A coupling is the size of eQVzz/h, for the isotope's tabulated quadrupole moment Q (Stone, IAEA, INDC(NDS)-0833, 2021).", "Spin–orbit coupling is left out, which can move the gradients at and beside Eu. In our tests it moved some heavy elements' by next to nothing, and Bi's in Bi₂Se₃ by over half.", "The gradients are those of the magnetic state, whose order, uneven filling of the orbitals or slight distortion can give a site a gradient or an asymmetry that the structure's symmetry forbids. Where it makes a site's atoms differ, the largest is given. An NQR line leaves out the hyperfine field of that order, which would split it.", "Our tests had no ²H, and no ¹⁴N in a molecule. Where water or a CH₃, NH₃ or NH₄ group turns, a measured coupling is an average, and can be far smaller.", "The remaining notes are on the crystal's structure and ground state.", "r²SCAN can make the volume of a compound of divalent Eu 5% too small.", "r²SCAN can give a metal moments that are too large, or that the real one lacks, and can choose the wrong order."], "caution": "Some of these results are doubtful; see the notes after them.", "values": {"sites": {"Eu": {"Vzz_1e21_V_per_m2": null}, "Mn": {"Vzz_1e21_V_per_m2": -6.98, "asymmetry": 0.03, "Vzz_axis": "along c (towards a neighbouring N)", "isotope": "55Mn", "quadrupole_coupling_size_MHz": 55.7, "highest_NQR_line_MHz": 16.7}, "N": {"Vzz_1e21_V_per_m2": 0.93, "asymmetry": 0.0, "isotope": "14N", "quadrupole_coupling_size_MHz": 0.457, "highest_NQR_line_MHz": 0.343}, "H": {"Vzz_1e21_V_per_m2": 0.72, "asymmetry": 0.15, "isotope": "2H", "quadrupole_coupling_size_MHz": 0.049, "highest_NQR_line_MHz": 0.039}}}, "structure": {"cell": {"a": 3.649, "c": 3.833}, "sites": [["Eu", "1a", 0, 0, 0], ["Mn", "1d", 0.5, 0.5, 0.5], ["N", "1c", 0.5, 0.5, 0], ["H", "2e", 0, 0.5, 0.5]], "relaxed_in": "r²SCAN", "starting_structure": "a calculated one, made by putting other elements into a structure from the Materials Project or the Crystallography Open Database and relaxing it with the learned potential PET-OMat"}, "ground_state": {"method": "r²SCAN", "program": "dft", "energy_above_hull_meV_per_atom": 0, "magnetic_order": "antiferromagnetic"}, "notes_on_the_results": {"notes": ["In 10²¹ V/m², Vzz comes out as +21.4 (asymmetry 0.00) at Eu. That isn't given as a value, since the f shell isn't half full, and this calculation can't be relied on for which of its orbitals are filled.", "By Löwdin's projections, Mn's d orbitals hold 5.56 electrons, and dxy + dx²−y² − (dxz + dyz)/2 − dz² is +0.25, with z along the axis of Vzz. These counts move charge from anions to cations, so they compare only between sites with like neighbours, and to about 0.03 electron. A positive imbalance makes Vzz more positive, but uneven p orbitals, which aren't counted, often outweigh it.", "At N and H, a coarser mesh of k-points may change the gradient by up to a quarter, or by 0.04 × 10²¹ V/m² where it is small.", "The remaining notes are on the crystal's structure and ground state.", "In its magnetic order, a distortion shifts atoms by up to 0.01 Å, which is averaged out in the structure that is given.", "r²SCAN puts europium's filled 4f states too high, which often closes a gap. In that functional the crystal's electrons nearly fill whole bands, so the real one may well be a semiconductor."]}, "run_times": {"this_property": ["r²SCAN single point with electric field gradients, 2 runs (20 atoms, spin-polarised): 26 s (490 k-points) and 54 s (972 k-points) on 16 vCPUs (Intel Xeon).", "r²SCAN single point (20 atoms, 490 k-points, spin-polarised): 40 s on 16 vCPUs (Intel Xeon).", "Together these used 32 vCPU-minutes."]}}